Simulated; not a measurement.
{"series": "SiH3OCH(CH3)2* → SiH2OCH(CH3)2* + H*, on the clean faces of conductors", "what_changes": "the face", "about": "These values are gathered from the members' own records, and the series may have further members that aren't given here. A pair of members is compared in the methods that have both. The methods disagree on it if two put it in opposite orders, each by more than any stated margin, and it's otherwise too close to tell if one is within that margin. Signs are counted likewise. A percentage is null where the mean size is within the margin. Agreement between methods doesn't show that they're right.", "quantities": [{"quantity": "the reaction's energy, in eV", "methods_and_checks": ["Plane-wave PAW DFT. rev-vdW-DF2 made the structures and vibrations, from starts that learned potentials proposed, and r²SCAN+rVV10, optB88-vdW and RPBE are single points on those structures. optB88-vdW is close kin to rev-vdW-DF2, so their agreement shows little, and RPBE has no dispersion, so it binds large fragments too weakly. A star marks what is adsorbed. Each fragment is alone in its cell on a clean face, where a film that grows is crowded and rough. Energies are electronic, with no zero-point energy unless they say so. Against 9 binding energies of H, O and small molecules on Ru, Rh and Ir, derived from measurements, the mean absolute error was 0.33 eV (29% of the mean size) in rev-vdW-DF2, 0.49 (43%) in r²SCAN+rVV10, 0.33 (29%) in optB88-vdW and 0.29 (25%) in RPBE. In rev-vdW-DF2, all of them were too strong. RPBE's error is mostly that of NH₃ and two alkanes, which it binds too weakly or not at all. In rev-vdW-DF2, 7 differences between them of over 0.2 eV (0.61 on average) were 25% off, and 100% had the right sign. So rev-vdW-DF2 missed our pass mark (0.2 eV and 25%, with differences under 50% off and 85% right in sign). Trends between faces are barely tested. No measured case had a halogen, a precursor or a large ligand, or was on Mo or a compound."], "members": [{"member": "C49-TiSi₂(021)", "note": "SiH3OCH(CH3)2* is taken as it lands from the gas, with no full bond from its Si to the slab. A form with one may be much lower, and may be the one in which it lands on another face.", "rev-vdW-DF2": -0.98, "r²SCAN+rVV10": -1.13, "optB88-vdW": -0.88, "RPBE": -0.85}, {"member": "C54-TiSi₂(111)", "note": "SiH3OCH(CH3)2* is taken as it lands from the gas, with no full bond from its Si to the slab. A form with one may be much lower, and may be the one in which it lands on another face.", "rev-vdW-DF2": -0.52, "r²SCAN+rVV10": -0.52, "optB88-vdW": -0.48, "RPBE": -0.44}, {"member": "C54-TiSi₂(131)", "rev-vdW-DF2": -0.53, "r²SCAN+rVV10": -0.6, "optB88-vdW": -0.49, "RPBE": -0.55}, {"member": "Ti₅Si₃(0001)", "note": "SiH3OCH(CH3)2* has no spin in r²SCAN+rVV10, which would make the slab a stronger magnet. Its energy includes rev-vdW-DF2's change with spin less the clean slab's, of -0.02 eV. SiH3OCH(CH3)2* had the program's warning on its electronic state: unconfirmed state. SiH2OCH(CH3)2* has no spin in r²SCAN+rVV10, which would make the slab a stronger magnet. Its energy includes rev-vdW-DF2's change with spin less the clean slab's, of -0.01 eV. SiH2OCH(CH3)2* had the program's warning on its electronic state: unconfirmed state. H* has no spin in r²SCAN+rVV10, which would make the slab a stronger magnet. Its energy includes rev-vdW-DF2's change with spin less the clean slab's, of -0.03 eV. H* had the program's warning on its electronic state: changed order, unconfirmed state.", "rev-vdW-DF2": -1.01, "r²SCAN+rVV10": -1.05, "optB88-vdW": -0.99, "RPBE": -0.95}], "agreement": {"margin": 0.05, "all methods but RPBE": {"on_each_member's_sign": {"agree": 4, "disagree": 0}, "on_each_pair's_order": {"agree": 4, "disagree": 1, "too_close_to_tell": 1}}, "all methods": {"on_each_member's_sign": {"agree": 4, "disagree": 0}, "on_each_pair's_order": {"agree": 4, "disagree": 1, "too_close_to_tell": 1}}, "r²SCAN+rVV10 against rev-vdW-DF2": {"on_each_member's_sign": {"agree": 4, "disagree": 0}, "on_each_pair's_order": {"agree": 4, "disagree": 0, "too_close_to_tell": 2}, "mean_difference": -0.065, "mean_absolute_difference_as_percent_of_the_mean_size": 8.6, "mean_absolute_difference_in_changes_between_members_as_percent_of_their_mean_size": 25.0}, "optB88-vdW against rev-vdW-DF2": {"on_each_member's_sign": {"agree": 4, "disagree": 0}, "on_each_pair's_order": {"agree": 4, "disagree": 0, "too_close_to_tell": 2}, "mean_difference": 0.05, "mean_absolute_difference_as_percent_of_the_mean_size": 6.6, "mean_absolute_difference_in_changes_between_members_as_percent_of_their_mean_size": 12.5}, "RPBE against rev-vdW-DF2": {"on_each_member's_sign": {"agree": 4, "disagree": 0}, "on_each_pair's_order": {"agree": 4, "disagree": 0, "too_close_to_tell": 2}, "mean_difference": 0.0625, "mean_absolute_difference_as_percent_of_the_mean_size": 9.5, "mean_absolute_difference_in_changes_between_members_as_percent_of_their_mean_size": 24.5}}}, {"quantity": "the barrier, as the rise from the reactants to the highest of them, the top and the products, in eV", "methods_and_checks": ["Plane-wave PAW DFT. rev-vdW-DF2 made the structures and vibrations, from starts that learned potentials proposed, and r²SCAN+rVV10, optB88-vdW and RPBE are single points on those structures. optB88-vdW is close kin to rev-vdW-DF2, so their agreement shows little, and RPBE has no dispersion, so it binds large fragments too weakly. A star marks what is adsorbed. Each fragment is alone in its cell on a clean face, where a film that grows is crowded and rough. Energies are electronic, with no zero-point energy unless they say so. Against 15 barriers of small molecules on Ru, Rh, Ir and NiAl, derived from measurements (three are those of functionals that match molecular beams, one of them RPBE), the mean absolute error was 0.41 eV (46% of the mean size) in rev-vdW-DF2, 0.50 (55%) in r²SCAN+rVV10, 0.35 (39%) in optB88-vdW and 0.16 (18%) in RPBE. On average rev-vdW-DF2 put the 7 from the gas 0.56 eV (77%) too low, the 5 splittings on the surface 0.29 eV (31%) too low and the 3 recombinations 0.28 eV (22%) too high. In rev-vdW-DF2, 29 differences between them of over 0.2 eV (0.87 on average) were 58% off, and 86% had the right sign. So rev-vdW-DF2 missed our pass mark (0.2 eV and 25%, with differences under 50% off and 85% right in sign). RPBE met it. Trends between faces are barely tested. No measured case had a halogen, a precursor or a large ligand, or was on Mo or a silicide."], "members": [{"member": "C49-TiSi₂(021)", "note": "SiH3OCH(CH3)2* is taken as it lands from the gas, with no full bond from its Si to the slab. A form with one may be much lower, and may be the one in which it lands on another face. ", "rev-vdW-DF2": 0.16, "r²SCAN+rVV10": 0.17, "optB88-vdW": 0.25, "RPBE": 0.22}, {"member": "C54-TiSi₂(111)", "note": "SiH3OCH(CH3)2* is taken as it lands from the gas, with no full bond from its Si to the slab. A form with one may be much lower, and may be the one in which it lands on another face.", "rev-vdW-DF2": 0.12, "r²SCAN+rVV10": 0.11, "optB88-vdW": 0.13, "RPBE": 0.14}, {"member": "C54-TiSi₂(131)", "rev-vdW-DF2": 0.0, "r²SCAN+rVV10": 0.01, "optB88-vdW": 0.01, "RPBE": 0.0}, {"member": "Ti₅Si₃(0001)", "note": "The saddle's mode hardly changes the reacting Si–H distance, so it's mainly another motion, such as a turn, a slide or an approach to the slab. SiH3OCH(CH3)2* has no spin in r²SCAN+rVV10, which would make the slab a stronger magnet. Its energy includes rev-vdW-DF2's change with spin less the clean slab's, of -0.02 eV. SiH3OCH(CH3)2* had the program's warning on its electronic state: unconfirmed state. SiH2OCH(CH3)2* has no spin in r²SCAN+rVV10, which would make the slab a stronger magnet. Its energy includes rev-vdW-DF2's change with spin less the clean slab's, of -0.01 eV. SiH2OCH(CH3)2* had the program's warning on its electronic state: unconfirmed state. H* has no spin in r²SCAN+rVV10, which would make the slab a stronger magnet. Its energy includes rev-vdW-DF2's change with spin less the clean slab's, of -0.03 eV. H* had the program's warning on its electronic state: changed order, unconfirmed state. On a rigid slab the saddle has no imaginary mode, so its lowest one is left out of the rates. The top has no spin in r²SCAN+rVV10, which would make the slab a stronger magnet. Its energy includes rev-vdW-DF2's change with spin less the clean slab's, of -0.02 eV. The top had the program's warning on its electronic state: unconfirmed state. On PET-MAD the molecule broke as it landed in 12 of 112 tries, so it probably also has a faster way to split than this one.", "rev-vdW-DF2": 0.33, "r²SCAN+rVV10": 0.37, "optB88-vdW": 0.37, "RPBE": 0.4}], "agreement": {"margin": 0.05, "all methods but RPBE": {"on_each_member's_sign": {"agree": 3, "disagree": 0, "too_close_to_tell": 1}, "on_each_pair's_order": {"agree": 5, "disagree": 0, "too_close_to_tell": 1}}, "all methods": {"on_each_member's_sign": {"agree": 3, "disagree": 0, "too_close_to_tell": 1}, "on_each_pair's_order": {"agree": 5, "disagree": 0, "too_close_to_tell": 1}}, "r²SCAN+rVV10 against rev-vdW-DF2": {"on_each_member's_sign": {"agree": 3, "disagree": 0, "too_close_to_tell": 1}, "on_each_pair's_order": {"agree": 5, "disagree": 0, "too_close_to_tell": 1}, "mean_difference": 0.0125, "mean_absolute_difference_as_percent_of_the_mean_size": 11.5, "mean_absolute_difference_in_changes_between_members_as_percent_of_their_mean_size": 14.6}, "optB88-vdW against rev-vdW-DF2": {"on_each_member's_sign": {"agree": 3, "disagree": 0, "too_close_to_tell": 1}, "on_each_pair's_order": {"agree": 5, "disagree": 0, "too_close_to_tell": 1}, "mean_difference": 0.0375, "mean_absolute_difference_as_percent_of_the_mean_size": 24.6, "mean_absolute_difference_in_changes_between_members_as_percent_of_their_mean_size": 26.2}, "RPBE against rev-vdW-DF2": {"on_each_member's_sign": {"agree": 3, "disagree": 0, "too_close_to_tell": 1}, "on_each_pair's_order": {"agree": 5, "disagree": 0, "too_close_to_tell": 1}, "mean_difference": 0.0375, "mean_absolute_difference_as_percent_of_the_mean_size": 24.6, "mean_absolute_difference_in_changes_between_members_as_percent_of_their_mean_size": 24.3}}}]}